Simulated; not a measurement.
{"formula": "Sc6RuAl3", "space_group": "P2_1/m", "property": "electric field gradients and quadrupole couplings", "method": {"name": "r²SCAN", "program": "dft", "known_error": "In our tests on 74 crystals, none a known magnet or with a U, 83 quadrupole couplings lay typically 10% from the measured ones, but small ones can be far off, and in four salts with nearly degenerate d orbitals Fe's Mössbauer splittings were mostly 1.6 to 3 times too large."}, "notes": ["The gradients are for atoms at rest. Vzz is the tensor's principal value of largest size. A coupling is the size of eQVzz/h, for the isotope's tabulated quadrupole moment Q (Stone, IAEA, INDC(NDS)-0833, 2021). A site's number counts its element's sites in the structure's order.", "The gradients are those of the magnetic state, whose order, uneven filling of the orbitals or slight distortion can give a site a gradient or an asymmetry that the structure's symmetry forbids. Where it makes a site's atoms differ, the largest is given. An NQR line leaves out the hyperfine field of that order, which would split it."], "caution": "Some of these results are doubtful; see the notes after them.", "structure": {"cell": {"a": 8.288, "b": 4.822, "c": 10.503, "beta": 109.31}, "sites": [["Sc", "2e", 0.0377, 0.25, 0.4169], ["Sc", "2e", 0.2706, 0.25, 0.0056], ["Sc", "2e", 0.3655, 0.25, 0.3373], ["Sc", "2e", 0.3994, 0.25, 0.6384], ["Sc", "2e", 0.6486, 0.25, 0.1834], ["Sc", "2e", 0.8241, 0.25, 0.8335], ["Ru", "2e", 0.5423, 0.25, 0.9062], ["Al", "2e", 0.1033, 0.25, 0.7195], ["Al", "2e", 0.7304, 0.25, 0.5277], ["Al", "2e", 0.9721, 0.25, 0.1223]], "relaxed_in": "r²SCAN", "starting_structure": "a calculated one from the Alexandria database"}, "values": {"sites": {"Sc1": {"Vzz_1e21_V_per_m2": -0.74, "asymmetry": 0.49, "isotope": "45Sc", "quadrupole_coupling_size_MHz": 3.96, "highest_NQR_line_MHz": 0.828}, "Sc2": {"Vzz_1e21_V_per_m2": 1.73, "asymmetry": 0.1, "isotope": "45Sc", "quadrupole_coupling_size_MHz": 9.21, "highest_NQR_line_MHz": 1.97}, "Sc3": {"Vzz_1e21_V_per_m2": -1.35, "asymmetry": 0.51, "isotope": "45Sc", "quadrupole_coupling_size_MHz": 7.19, "highest_NQR_line_MHz": 1.5}, "Sc4": {"Vzz_1e21_V_per_m2": -3.17, "asymmetry": 0.14, "isotope": "45Sc", "quadrupole_coupling_size_MHz": 16.8, "highest_NQR_line_MHz": 3.6}, "Sc5": {"Vzz_1e21_V_per_m2": -1.22, "asymmetry": 0.75, "isotope": "45Sc", "quadrupole_coupling_size_MHz": 6.51, "highest_NQR_line_MHz": 1.31}, "Sc6": {"Vzz_1e21_V_per_m2": -2.57, "asymmetry": 0.64, "isotope": "45Sc", "quadrupole_coupling_size_MHz": 13.7, "highest_NQR_line_MHz": 2.8}, "Ru": {"Vzz_1e21_V_per_m2": -6.27, "asymmetry": 0.78, "isotope": "101Ru", "quadrupole_coupling_size_MHz": 69.7, "highest_NQR_line_MHz": 19.1}, "Al1": {"Vzz_1e21_V_per_m2": 1.5, "asymmetry": 0.8, "Vzz_axis": "towards a neighbouring Al", "isotope": "27Al", "quadrupole_coupling_size_MHz": 5.32, "highest_NQR_line_MHz": 1.45}, "Al2": {"Vzz_1e21_V_per_m2": -1.71, "asymmetry": 0.34, "Vzz_axis": "along b", "isotope": "27Al", "quadrupole_coupling_size_MHz": 6.06, "highest_NQR_line_MHz": 1.78}, "Al3": {"Vzz_1e21_V_per_m2": -1.02, "asymmetry": 0.74, "Vzz_axis": "at 63° to its shortest bond (to Sc)", "isotope": "27Al", "quadrupole_coupling_size_MHz": 3.62, "highest_NQR_line_MHz": 1.0}}}, "ground_state": {"method": "r²SCAN", "program": "dft", "energy_above_hull_meV_per_atom": 33, "magnetic_order": "antiferromagnetic", "kind_of_order_is_decided_in_this_method": false}, "notes_on_the_results": {"notes": ["By Löwdin's projections, Al1's p orbital along the axis of Vzz holds 0.81 electrons, and the two across it 0.89 each on average; Al2's p orbital along the axis of Vzz holds 1.03 electrons, and the two across it 0.90 each on average; Al3's p orbital along the axis of Vzz holds 0.97 electrons, and the two across it 0.83 each on average. These counts move charge from anions to cations, so they compare only between sites with like neighbours, and to about 0.03 electron. In our tests an imbalance of under 0.2 electron followed the gradient poorly.", "At Sc1, Sc2, Sc3, Sc4, Sc5, Sc6 and Ru, a coarser mesh of k-points may change the gradient by up to a quarter, or by 0.04 × 10²¹ V/m² where it is small.", "Where the asymmetry is near 1, Vzz's sign and axis say little.", "The remaining notes are on the crystal's structure and ground state.", "The magnetic order is undecided, since the lowest states are too close to rank with confidence. DFT often gives a metal weak moments that the real one lacks, so this one's may not be real."]}, "run_times": {"this_property": ["r²SCAN single point with electric field gradients, 2 runs (40 atoms, spin-polarised): 1.7 min (70 k-points) and 2.8 min (140 k-points) on 16 vCPUs (AMD EPYC).", "r²SCAN single point (40 atoms, 120 k-points, spin-polarised): 3.2 min on 16 vCPUs (AMD EPYC).", "Together these used 2.0 vCPU-hours."]}}